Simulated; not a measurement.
{"formula": "Na9Sn4", "space_group": "P6_3/mmc", "property": "electric field gradients and quadrupole couplings", "method": {"name": "r²SCAN", "program": "dft", "known_error": "In our tests on 74 crystals, 83 quadrupole couplings of various elements lay typically 10% from the measured ones, and within 25% four times in five, though small ones can be far off."}, "notes": ["The gradients are for atoms at rest. Vzz is the tensor's principal value of largest size. A coupling is the size of eQVzz/h, for the isotope's tabulated quadrupole moment Q (Stone, IAEA, INDC(NDS)-0833, 2021). A site's number counts its element's sites in the structure's order.", "Spin–orbit coupling is left out, which can move the gradients at and beside Sn. In our tests it moved some heavy elements' by next to nothing, and Bi's in Bi₂Se₃ by over half."], "caution": "Some of these results are doubtful; see the notes after them.", "structure": {"cell": {"a": 5.39, "c": 28.88}, "sites": [["Na", "2c", "1/3", "2/3", 0.25], ["Na", "4e", 0, 0, 0.1802], ["Na", "4f", "1/3", "2/3", 0.0179], ["Na", "4f", "1/3", "2/3", 0.1339], ["Na", "4f", "1/3", "2/3", 0.5927], ["Sn", "4e", 0, 0, 0.0511], ["Sn", "4f", "1/3", "2/3", 0.7013]], "relaxed_in": "r²SCAN", "starting_structure": "a measured one from the Crystallography Open Database"}, "values": {"sites": {"Na1": {"Vzz_1e21_V_per_m2": 0.15, "asymmetry": 0.0, "Vzz_axis": "along c (towards a neighbouring Na)", "isotope": "23Na", "quadrupole_coupling_size_MHz": 0.376, "highest_NQR_line_MHz": 0.188}, "Na2": {"Vzz_1e21_V_per_m2": 1.05, "asymmetry": 0.0, "Vzz_axis": "along c", "isotope": "23Na", "quadrupole_coupling_size_MHz": 2.64, "highest_NQR_line_MHz": 1.32}, "Na3": {"Vzz_1e21_V_per_m2": 0.39, "asymmetry": 0.01, "Vzz_axis": "along c (towards a neighbouring Na)", "isotope": "23Na", "quadrupole_coupling_size_MHz": 0.986, "highest_NQR_line_MHz": 0.493}, "Na4": {"Vzz_1e21_V_per_m2": -0.27, "asymmetry": 0.02, "Vzz_axis": "along c (towards a neighbouring Na)", "isotope": "23Na", "quadrupole_coupling_size_MHz": 0.684, "highest_NQR_line_MHz": 0.342}, "Na5": {"Vzz_1e21_V_per_m2": 0.04}, "Sn1": {"Vzz_1e21_V_per_m2": 4.22, "asymmetry": 0.0}, "Sn2": {"Vzz_1e21_V_per_m2": -0.92, "asymmetry": 0.05}}}, "ground_state": {"method": "r²SCAN", "program": "dft", "energy_above_hull_meV_per_atom": 0, "magnetic_order": "none"}, "notes_on_the_results": {"notes": ["At Na5, a coarser mesh of k-points changes the gradient by 26%.", "At Sn1 and Sn2, a coarser mesh of k-points may change the gradient by up to a quarter, or by 0.04 × 10²¹ V/m² where it is small.", "At Na5 the asymmetry comes out as 0.03, with Vzz along c (along its bonds to Na and Sn), and 23Na's coupling and highest NQR line as 0.095 and 0.048 MHz. Only Vzz is given as a value, and it shows only that the gradient is near zero, since in a metal so small a one may be mostly the k-mesh's noise.", "The remaining notes are on the crystal's structure and ground state.", "The crystal's relaxation began in space group Cmcm with 26 atoms in the primitive cell, and ended within 0.03 Å of the higher symmetry of space group P6_3/mmc."]}, "run_times": {"this_property": ["r²SCAN single point with electric field gradients, 2 runs (26 atoms): 20 s (96 k-points) and 24 s (200 k-points) on 16 vCPUs (Intel Xeon)."]}}